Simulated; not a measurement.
{"material": "amorphous Sc₀.₉Ga₀.₁O₁.₅ on GaN", "family": "amorphous insulators on GaN and silicon carbide", "design": {"channel": "GaN", "host": "Sc", "guest": "Ga", "share": 0.1, "nitrogen": 0}, "what": "one cell of amorphous Sc₀.₉Ga₀.₁O₁.₅", "formula": "Ga4Sc38O63", "method": "Quenched from the melt with the learned potential PET-MAD, which also gave the vibrations, and relaxed with its cell in r²SCAN (our DFT code). The gap with vibrations is from one snapshot, so its difference from the gap at rest is noisy. A gap is at Γ. It passes over one filled level for every 20 anions, and up to as many empty ones that are spread over fewer than ten atoms. Our DFT code is version 0.2.0, and VASP is version 6.6.1, in our patched build r10. PET-MAD gives forces in two ways, as the gradient of its energy and by a quicker direct prediction, which needn't agree with it. This cell was quenched with the gradient, and the glasses in the method's own check against measurements with the direct forces. The optical permittivity is from r²SCAN in VASP.", "check_against_measurements": {"summary": "Barriers for holes were compared with 18 photoemission values from three groups, mostly of simple oxides on GaN. A change of insulator within one group's values was 0.63 eV off, against 1.03 eV for predicting no change, but among the metal oxides alone it was hardly better than predicting no change. Barriers for electrons failed the same check (1.6 eV off, no better than no change), and oxynitrides, the interface's own dipole and the other properties are unchecked.", "properties": {"barrier for holes": {"bar": "missed, with an error in a change of 0.63 eV, where 0.5 was allowed and predicting no change gives 1.03", "least_change_taken_as_resolved": "0.65 eV"}}, "failed": {"barrier for electrons": "an error in a change of 1.63 eV, against a bar of 0.50 and 1.60 for predicting no change"}}, "known_limit": "Against 12 measured cases on GaN and SiC, ten of this method's conduction edges were within about 0.8 eV, as often high as low. MgO's was about 3 eV too low, and that of an oxide of Al and Ti 1.5 eV too high. So a change in the barrier for electrons between insulators was no better than predicting none.", "caveats": ["By our own rule, a cell is partly crystallised if its cations' strongest Bragg peak is over half a perfect crystal's. Glassy ones have 0.15 to 0.4 of it, and some lie between.", "The hybrid's gaps of these glasses can miss those of real films by about 2 eV either way. Silica's is 9.9 eV against a measured 8.9 (Afanas'ev and Stesmans, 2000), and MgO's barriers on GaN are 2.3 eV for holes and 0.1 for electrons, against a measured 1.2 and 2.8 (Supardan and colleagues, 2019)."], "quench_ps": 15.0, "partly_crystallised": false, "density_g_cm3": 3.832, "optical_permittivity_zz": 4.095, "gap_ev": {"r2scan": 4.404, "hse06": 5.571, "dielectric_dependent_pbe0": 6.268, "dielectric_dependent_pbe0_with_vibrations": 5.993}, "cations": {"Ga": {"anions_around": 5.0, "median_bond_angstrom": 1.928}, "Sc": {"anions_around": 5.816, "median_bond_angstrom": 2.098}}, "largest_force_left_ev_angstrom": 0.052, "structure_from_learned_potential": {"lattice_angstrom": [[10.937, 0.0, 0.0], [0.0, 10.937, 0.0], [0.0, 0.0, 10.937]], "sites_fractional": [["O", 0.1446, 0.4183, 0.8207], ["Sc", 0.3772, 0.1614, 0.6376], ["O", 0.9099, 0.9092, 0.631], ["O", 0.4196, 0.0188, 0.302], ["O", 0.0019, 0.1787, 0.5686], ["O", 0.5681, 0.4701, 0.201], ["Sc", 0.2842, 0.2939, 0.4078], ["Sc", 0.8201, 0.8152, 0.0355], ["Sc", 0.5481, 0.6265, 0.0966], ["Sc", 0.5655, 0.9381, 0.9816], ["Sc", 0.051, 0.7512, 0.5744], ["Sc", 0.801, 0.7032, 0.3023], ["Sc", 0.5651, 0.38, 0.5812], ["O", 0.6981, 0.6356, 0.6831], ["O", 0.4046, 0.0283, 0.0299], ["O", 0.754, 0.124, 0.6022], ["Sc", 0.3002, 0.7496, 0.0687], ["O", 0.6494, 0.7523, 0.377], ["O", 0.9512, 0.9056, 0.9283], ["Sc", 0.2013, 0.2888, 0.9468], ["O", 0.4923, 0.8083, 0.1267], ["O", 0.8842, 0.4583, 0.8805], ["Sc", 0.721, 0.3919, 0.2855], ["Ga", 0.7964, 0.5413, 0.016], ["O", 0.1223, 0.9046, 0.4891], ["O", 0.9614, 0.4272, 0.5972], ["O", 0.6206, 0.2512, 0.9363], ["O", 0.8869, 0.8552, 0.2049], ["O", 0.7108, 0.972, 0.0768], ["Sc", 0.5477, 0.1615, 0.3608], ["Sc", 0.0454, 0.8647, 0.3063], ["Sc", 0.7822, 0.9787, 0.5079], ["O", 0.074, 0.3764, 0.0436], ["Sc", 0.7876, 0.7973, 0.7318], ["O", 0.5929, 0.016, 0.8116], ["O", 0.9187, 0.1558, 0.1237], ["O", 0.3923, 0.2449, 0.249], ["O", 0.4562, 0.4801, 0.7727], ["Sc", 0.0579, 0.7647, 0.8748], ["O", 0.4725, 0.0329, 0.5414], ["Sc", 0.3077, 0.9581, 0.4414], ["O", 0.1287, 0.8479, 0.7189], ["Sc", 0.9702, 0.5113, 0.4219], ["Sc", 0.0007, 0.3307, 0.2023], ["O", 0.9516, 0.7263, 0.4136], ["Sc", 0.2823, 0.0374, 0.8958], ["O", 0.339, 0.98, 0.725], ["Ga", 0.0371, 0.5062, 0.9437], ["O", 0.9441, 0.682, 0.7257], ["O", 0.4439, 0.2647, 0.4893], ["Ga", 0.2989, 0.8087, 0.7499], ["O", 0.8421, 0.1677, 0.8867], ["O", 0.0939, 0.1309, 0.7985], ["Sc", 0.693, 0.1753, 0.774], ["O", 0.6642, 0.0055, 0.3546], ["O", 0.0543, 0.5047, 0.2631], ["O", 0.6387, 0.5384, 0.952], ["O", 0.2601, 0.6434, 0.7079], ["O", 0.6673, 0.8659, 0.6045], ["O", 0.3112, 0.4655, 0.3578], ["Sc", 0.4738, 0.3223, 0.8693], ["O", 0.9273, 0.6584, 0.9886], ["O", 0.2359, 0.3669, 0.5826], ["O", 0.4681, 0.7789, 0.7048], ["O", 0.1772, 0.0045, 0.2883], ["O", 0.1501, 0.6159, 0.4761], ["Sc", 0.5621, 0.6356, 0.8168], ["Sc", 0.7632, 0.2454, 0.0433], ["Sc", 0.8332, 0.2771, 0.5333], ["Sc", 0.0619, 0.0142, 0.6534], ["O", 0.4173, 0.8034, 0.4343], ["O", 0.3475, 0.3906, 0.9996], ["Sc", 0.0916, 0.3112, 0.6741], ["Sc", 0.2981, 0.097, 0.1788], ["O", 0.6649, 0.3059, 0.4392], ["Sc", 0.7983, 0.0444, 0.2272], ["O", 0.6859, 0.2077, 0.2146], ["Sc", 0.2025, 0.6036, 0.2904], ["O", 0.1432, 0.2476, 0.2906], ["O", 0.1715, 0.7671, 0.2083], ["O", 0.8234, 0.4067, 0.1216], ["Sc", 0.9853, 0.0875, 0.9557], ["Sc", 0.5314, 0.8714, 0.2994], ["O", 0.4864, 0.5455, 0.5339], ["Sc", 0.2999, 0.542, 0.86], ["O", 0.2332, 0.1246, 0.5113], ["O", 0.796, 0.5372, 0.3765], ["O", 0.5285, 0.2468, 0.7068], ["O", 0.7353, 0.364, 0.6703], ["O", 0.6847, 0.7914, 0.8928], ["O", 0.1745, 0.1223, 0.0299], ["Sc", 0.0717, 0.121, 0.3989], ["O", 0.4225, 0.6644, 0.9403], ["O", 0.1618, 0.6271, 0.9576], ["O", 0.9061, 0.3257, 0.3651], ["Sc", 0.5572, 0.7129, 0.5314], ["Sc", 0.301, 0.5379, 0.5553], ["Ga", 0.5246, 0.9424, 0.6757], ["O", 0.9176, 0.0223, 0.374], ["O", 0.3264, 0.2107, 0.826], ["O", 0.3504, 0.599, 0.1631], ["Sc", 0.3982, 0.4207, 0.1885], ["O", 0.242, 0.8496, 0.9177], ["O", 0.7319, 0.6683, 0.1315], ["Sc", 0.839, 0.5112, 0.7143]]}, "structure_after_r2scan": {"lattice_angstrom": [[10.77, -0.072, -0.118], [-0.072, 11.002, -0.139], [-0.118, -0.139, 10.957]], "sites_fractional": [["O", 0.1418, 0.4186, 0.8209], ["Sc", 0.3779, 0.1588, 0.6409], ["O", 0.9103, 0.9118, 0.6286], ["O", 0.4162, 0.0184, 0.3024], ["O", 0.9972, 0.1827, 0.5718], ["O", 0.5684, 0.4694, 0.1949], ["Sc", 0.2897, 0.2988, 0.4069], ["Sc", 0.8174, 0.8091, 0.0372], ["Sc", 0.5436, 0.6243, 0.0915], ["Sc", 0.5629, 0.9351, 0.9823], ["Sc", 0.0588, 0.7459, 0.5794], ["Sc", 0.8035, 0.6984, 0.3014], ["Sc", 0.5646, 0.3804, 0.5769], ["O", 0.6987, 0.6413, 0.6835], ["O", 0.4046, 0.0274, 0.035], ["O", 0.7481, 0.1281, 0.5985], ["Sc", 0.2992, 0.7516, 0.0736], ["O", 0.6553, 0.7569, 0.3781], ["O", 0.9421, 0.8979, 0.9249], ["Sc", 0.2006, 0.2887, 0.9415], ["O", 0.4942, 0.8074, 0.1269], ["O", 0.8818, 0.4564, 0.8775], ["Sc", 0.7182, 0.3912, 0.2779], ["Ga", 0.7904, 0.5329, 0.0117], ["O", 0.1344, 0.8897, 0.4935], ["O", 0.9631, 0.4325, 0.5958], ["O", 0.6215, 0.2531, 0.9338], ["O", 0.8846, 0.852, 0.209], ["O", 0.7136, 0.9714, 0.0753], ["Sc", 0.5501, 0.1636, 0.3512], ["Sc", 0.0472, 0.8654, 0.3153], ["Sc", 0.7786, 0.9783, 0.5095], ["O", 0.0768, 0.3781, 0.0424], ["Sc", 0.7909, 0.8044, 0.7359], ["O", 0.594, 0.0151, 0.8137], ["O", 0.9223, 0.1503, 0.1253], ["O", 0.3995, 0.246, 0.247], ["O", 0.4411, 0.4862, 0.7601], ["Sc", 0.0582, 0.7639, 0.8748], ["O", 0.4662, 0.0263, 0.5468], ["Sc", 0.3071, 0.9582, 0.4419], ["O", 0.1246, 0.8555, 0.7248], ["Sc", 0.978, 0.5107, 0.4216], ["Sc", 0.0056, 0.3303, 0.1982], ["O", 0.9554, 0.7213, 0.4162], ["Sc", 0.2822, 0.0402, 0.8989], ["O", 0.3404, 0.979, 0.7317], ["Ga", 0.0345, 0.5083, 0.9496], ["O", 0.945, 0.6854, 0.7281], ["O", 0.4454, 0.255, 0.4892], ["Ga", 0.2949, 0.8109, 0.7554], ["O", 0.8415, 0.1612, 0.8866], ["O", 0.0973, 0.1247, 0.802], ["Sc", 0.69, 0.1728, 0.7727], ["O", 0.6633, 0.0082, 0.3528], ["O", 0.0607, 0.503, 0.2635], ["O", 0.6294, 0.5297, 0.9433], ["O", 0.2419, 0.6489, 0.7134], ["O", 0.6651, 0.8679, 0.6086], ["O", 0.3181, 0.4656, 0.3557], ["Sc", 0.4792, 0.3357, 0.8675], ["O", 0.9249, 0.6544, 0.9905], ["O", 0.2361, 0.3716, 0.5773], ["O", 0.4617, 0.7746, 0.7025], ["O", 0.1687, 0.0105, 0.2958], ["O", 0.1557, 0.6116, 0.4788], ["Sc", 0.5594, 0.6391, 0.8121], ["Sc", 0.763, 0.2348, 0.0436], ["Sc", 0.8311, 0.2798, 0.5312], ["Sc", 0.0698, 0.0162, 0.647], ["O", 0.4177, 0.8018, 0.4308], ["O", 0.3483, 0.3982, 0.9948], ["Sc", 0.0922, 0.3175, 0.6685], ["Sc", 0.2911, 0.0997, 0.1839], ["O", 0.6647, 0.3099, 0.4322], ["Sc", 0.8017, 0.0407, 0.2283], ["O", 0.6866, 0.2039, 0.2128], ["Sc", 0.211, 0.6066, 0.2954], ["O", 0.1532, 0.2462, 0.2817], ["O", 0.1781, 0.7699, 0.2175], ["O", 0.8231, 0.4011, 0.1175], ["Sc", 0.9852, 0.0802, 0.954], ["Sc", 0.5306, 0.8723, 0.3007], ["O", 0.4908, 0.5466, 0.5315], ["Sc", 0.2942, 0.5442, 0.8621], ["O", 0.2236, 0.1234, 0.5198], ["O", 0.8015, 0.5317, 0.3695], ["O", 0.5295, 0.2542, 0.7069], ["O", 0.735, 0.3714, 0.6636], ["O", 0.6779, 0.7885, 0.8944], ["O", 0.1743, 0.1266, 0.0304], ["Sc", 0.0624, 0.1381, 0.3964], ["O", 0.4213, 0.6677, 0.9389], ["O", 0.1611, 0.6294, 0.9637], ["O", 0.9199, 0.3149, 0.3655], ["Sc", 0.5605, 0.7143, 0.5277], ["Sc", 0.3065, 0.5413, 0.5676], ["Ga", 0.5192, 0.9379, 0.6789], ["O", 0.9194, 0.0198, 0.3802], ["O", 0.3315, 0.2123, 0.8283], ["O", 0.3527, 0.5998, 0.1625], ["Sc", 0.3953, 0.42, 0.1857], ["O", 0.2416, 0.8508, 0.9232], ["O", 0.7304, 0.6611, 0.1282], ["Sc", 0.8407, 0.5172, 0.7134]]}, "run_times": ["r²SCAN and HSE06 on the channel's crystal in our DFT code (4 atoms): 11 s on 16 vCPUs (Intel Xeon).", "melt and quench of the insulator on the channel with PET-MAD, 10 runs (292 atoms): 1,080 to 1,748 s each on 16 vCPUs (AMD EPYC).", "r²SCAN relaxation of the stack in our DFT code, 10 runs (382 atoms): 403 to 910 s each on 16 vCPUs (AMD EPYC, Intel Xeon).", "melt, quench and vibrations of the glass with PET-MAD, on its energy's gradient, 6 runs (105 atoms): 3,004 to 3,501 s each on 4 vCPUs (AMD EPYC).", "r²SCAN relaxation of the glass in our DFT code, 6 runs (105 atoms): 110 to 344 s each on 16 vCPUs (AMD EPYC, Intel Xeon).", "levels of the glass in our DFT code, once with HSE06 and twice with dielectric-dependent PBE0, 6 runs (105 atoms): 232 to 474 s each on 16 vCPUs (AMD EPYC, Intel Xeon)."]}